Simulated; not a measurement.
{"step": "Al(N(CH3)2)2(Cp)* → Al(N(CH3)2)(Cp)* + N(CH3)2*", "abbreviations": {"Cp": "cyclopentadienyl, C5H5"}, "face": "NiAl(100)", "about": "Part of a network of reactions for the thermal atomic layer deposition of NiAl on itself. The slab was cut from the crystal at rev-vdW-DF2's lattice (a = 2.881 Å), and is 8.6 Å thick, with its lowest 57% of atoms held and Al outermost. In rev-vdW-DF2 its surface energy is 26% above that of the lowest face that was tried, (110), at chemical potentials midway between those of the film's equilibria with its two neighbouring solids. In rev-vdW-DF2's tests of this slab with Cl, CO and an adatom, a finer k-mesh than the energies' moved an energy of adsorption by up to 0.02 eV (1.4%), a wider cell (where the site was the same) by 0.007 eV (0.4%), and more held layers by 0.03 eV (1.9%), where the percentages are of those energies' mean size.", "method": "Plane-wave PAW DFT in our DFT code. rev-vdW-DF2 made the structures and vibrations, from starts that learned potentials proposed, and r²SCAN+rVV10, optB88-vdW and RPBE are single points on those structures. optB88-vdW is close kin to rev-vdW-DF2, so their agreement shows little, and RPBE has no dispersion, so it binds large fragments too weakly. A star marks what is adsorbed. Each fragment is alone in its cell on a clean face, where a film that grows is crowded and rough. Energies are electronic, with no zero-point energy unless they say so. The slab is Al72Ni54, with its lowest 72 atoms held, in a cell of 1.49 nm² by 25 Å, with a dipole correction. Its k-mesh is 2×2 shifted for structures and 3×3 shifted for energies, which are extrapolated from a Gaussian smearing of 0.2 eV. Each energy had a search for lower electronic states. rev-vdW-DF2's also tested for a magnet, and the other methods have spin only where it found one. Wavenumbers are with the slab held still, so by the reduced mass the stretch of a bond to one of its atoms is too low, by up to about half where that atom is much the lighter. Reactants and products are each at their lowest found, and apart, from runs that aren't among those timed here. Free molecules and solids were relaxed in rev-vdW-DF2 too, in cells and meshes of their own, and each method has one cutoff for them and the slab. Atoms count as bonded within 1.22 times the sum of their covalent radii plus 0.1 Å, and hollows of different stacking aren't told apart.", "search": "The learned potential PET-MAD began 18 scans and 40 guesses with the bonds half made, and refined the lowest, which it also tried at 24 other places. Another learned potential climbed from 32 copies of the lowest tops. DFT tried 1 of the lowest paths, and a lower one may exist. Moves between sites and conformers are taken to be faster than the step. One calculator jumped between all these structures, which is the likely cause of any warning on its trajectory's energy.", "known_errors": ["Against 15 barriers of small molecules on Ru, Rh, Ir and NiAl, derived from measurements (three are those of functionals that match molecular beams, one of them RPBE), the mean absolute error was 0.41 eV (46% of the mean size) in rev-vdW-DF2, 0.50 (55%) in r²SCAN+rVV10, 0.35 (39%) in optB88-vdW and 0.16 (18%) in RPBE. On average rev-vdW-DF2 put the 7 from the gas 0.56 eV (77%) too low, the 5 splittings on the surface 0.29 eV (31%) too low and the 3 recombinations 0.28 eV (22%) too high. In rev-vdW-DF2, 29 differences between them of over 0.2 eV (0.87 on average) were 58% off, and 86% had the right sign. So rev-vdW-DF2 missed our pass mark (0.2 eV and 25%, with differences under 50% off and 85% right in sign). RPBE met it. Trends between faces are barely tested. No measured case had a halogen, a precursor or a large ligand, or was on Mo or a silicide.", "In all 26 whole reactions that were checked against tabulated enthalpies (of metal halides, carbonyls and RuO₄), all four methods put the way from the gaseous precursor to the film too far uphill, by a mean 1.6 to 1.9 eV a molecule (47% to 57% of the mean size). Their spread doesn't show this error, and how it's shared among the steps is unknown.", "A random 162 steps were searched again on PET-MAD alone, about three times as hard and from another seed. In rev-vdW-DF2 its top was over 0.1 eV lower (about 14% of a typical barrier) in 24, and that much higher in 11. Only 10 of the lower ones were converged saddles that lead to the products, and those were at most 0.5 eV lower.", "As a test of the program alone, VASP made r²SCAN+rVV10 single points on the same structures for 1099 steps of smaller fragments without spin. Its barriers differed from our DFT code's by a mean 0.004 eV (0.6% of their mean size), and by at most 0.03."], "outcome": "The top is a saddle that was converged on DFT's forces, with a negative curvature along its mode. DFT relaxations from its two sides gave the structures before and after it. Those could stop at 0.05 eV/Å, so either may be a shelf and no true minimum.", "top_above_the_reactants_eV": {"rev-vdW-DF2": 0.84, "r²SCAN+rVV10": 0.87, "optB88-vdW": 0.86, "RPBE": 0.75, "range": "0.12 eV, 14% of their mean size (0.03 eV without RPBE)"}, "top_above_the_free_molecule_eV": {"rev-vdW-DF2": -3.48, "r²SCAN+rVV10": -3.68, "optB88-vdW": -3.54, "RPBE": -1.21, "range": "2.47 eV, 83% of their mean size (0.20 eV without RPBE)", "signs": "agree"}, "reaction_energy_eV": {"rev-vdW-DF2": -0.15, "r²SCAN+rVV10": -0.11, "optB88-vdW": -0.13, "RPBE": -0.26, "range": "0.15 eV, 92% of their mean size (0.04 eV without RPBE)", "signs": "agree"}, "rates": {"about": "By transition-state theory, at kT/h over the highest in free energy of the top and the two sides, with no tunnelling, diffusion or count of equivalent paths. Where two fragments meet, a constant is per site, and is to be multiplied by both coverages. The adsorbate's atoms vibrate harmonically on a rigid slab, with imaginary modes and those under 50 cm⁻¹ raised to that, which understates the entropy of what is loosely bound.", "°C": [200, 300, 400], "forward": {"rev-vdW-DF2_zero_point_change_to_the_top_eV": -0.06, "rev-vdW-DF2_prefactor_over_the_top_at_300_°C_per_s": "1.8e+13", "log10_rate_constant_per_s": {"rev-vdW-DF2": [5.0, 6.5, 7.5], "r²SCAN+rVV10": [4.6, 6.1, 7.3], "optB88-vdW": [4.7, 6.3, 7.3], "RPBE": [5.9, 7.3, 8.2], "range": [1.3, 1.2, 0.9], "range_without_RPBE": [0.4, 0.4, 0.2]}}, "backward": {"rev-vdW-DF2_zero_point_change_to_the_top_eV": -0.01, "rev-vdW-DF2_prefactor_over_the_top_at_300_°C_per_s": "3.9e+12", "log10_rate_constant_per_s": {"rev-vdW-DF2": [2.1, 4.0, 5.3], "r²SCAN+rVV10": [2.2, 4.0, 5.3], "optB88-vdW": [2.1, 4.0, 5.3], "RPBE": [1.9, 3.8, 5.1], "range": [0.3, 0.2, 0.2], "range_without_RPBE": [0.1, 0.0, 0.0]}}, "from_the_gas": {"about": "Of an ideal gas that is trapped at every collision, and then either leaves or takes this step, on 15 sites a nm².", "collisions_per_site_and_s_at_10_Pa": [6000.0, 5500.0, 5000.0], "log10_chance_per_collision": {"rev-vdW-DF2": [0.0, 0.0, 0.0], "r²SCAN+rVV10": [0.0, 0.0, 0.0], "optB88-vdW": [0.0, 0.0, 0.0], "RPBE": [0.0, 0.0, -0.4], "range": [0.0, 0.0, 0.4], "range_without_RPBE": [0.0, 0.0, 0.0]}}}, "in_rev-vdW-DF2": {"apart": {"Al(N(CH3)2)2(Cp)*": "Al to 4 Al and 1 Ni; N to 1 Al (×2); C to 1 Al (×4)", "Al(N(CH3)2)(Cp)*": "Al to 4 Al; N to 1 Al; C to 1 Al (×4)", "N(CH3)2*": "N to 2 Al"}, "along_the_path": {"before": {"eV_against_the_top_on_the_structures_mesh": -0.83, "parting_Al1–N15_Å": 1.98, "bonded": "Al to 4 Al and 1 Ni; N to 1 Al (×2); C to 1 Al (×4)"}, "top": {"eV_against_the_top_on_the_structures_mesh": 0.0, "parting_Al1–N15_Å": 2.99, "bonded": "Al to 4 Al and 1 Ni; N to 1 Al (×2); C to 1 Al (×4)"}, "after": {"eV_against_the_top_on_the_structures_mesh": -0.52, "parting_Al1–N15_Å": 3.7, "bonded": "Al to 4 Al and 1 Ni; N to 1 Al; N to 2 Al; C to 1 Al (×4)"}}, "at_the_top": {"bonds_to_the_slab_Å": {"Al1–Ni(s)": [2.5], "Al1–Al(s)": [2.7, 2.71, 2.79, 2.84], "N6–Al(s)": [2.01], "N15–Al(s)": [1.92], "C20–Al(s)": [2.08], "C22–Al(s)": [2.02], "C24–Al(s)": [2.03], "C26–Al(s)": [2.12]}, "own_bonds_Å": {"Al1–N6": 1.96, "C2–N6": 1.48, "N6–C7": 1.48, "C11–N15": 1.47, "N15–C16": 1.46, "C20–C22": 1.55, "C22–C24": 1.56, "Al1–C26": 2.48, "C24–C26": 1.56, "Al1–C28": 1.94, "C20–C28": 1.54, "C26–C28": 1.55}, "bader_charge_e": -3.05, "bader_charges_e": {"Al1": 1.89, "C2": 0.28, "N6": -1.52, "C7": 0.29, "C11": 0.31, "N15": -1.39, "C16": 0.32, "C20": -0.58, "C22": -0.61, "C24": -0.61, "C26": -0.66, "C28": -0.65}, "work_function_eV": {"clean": 4.24, "with_it": 3.65}, "d_band_centre_of_the_bonded_atoms_when_clean_eV": -1.97, "largest_move_of_a_slab_atom_Å": 0.65, "wavenumbers_cm-1": "172i 96 104 124 133 151 167 180 187 207 209 225 234 248 261 262 270 276 293 302 347 369 400 446 487 490 518 539 650 674 728 801 833 860 893 897 915 921 936 963 979 993 1018 1022 1027 1066 1074 1091 1106 1117 1128 1129 1136 1174 1185 1202 1208 1216 1379 1382 1397 1403 1410 1417 1419 1428 1433 1440 1448 1452 2854 2870 2889 2889 2894 2901 2910 2910 2916 2918 2941 2949 2964 2967 2990 3010 3025", "structure_Å": "Al1 0.00 0.00 1.75; C2 2.34 -1.24 2.91; H3 3.44 -1.27 3.00; H4 1.91 -1.24 3.93; H5 2.01 -2.15 2.39; N6 1.91 -0.03 2.18; C7 2.41 1.15 2.93; H8 1.99 1.16 3.95; H9 3.51 1.12 3.00; H10 2.13 2.08 2.41; C11 -1.89 2.50 2.80; H12 -2.41 3.39 3.20; H13 -1.62 1.86 3.66; H14 -2.62 1.94 2.18; N15 -0.73 2.89 2.00; C16 0.10 3.78 2.82; H17 0.41 3.29 3.76; H18 -0.46 4.70 3.09; H19 1.01 4.09 2.28; C20 -2.65 -0.71 2.02; H21 -3.30 0.01 2.54; C22 -3.34 -2.09 1.86; H23 -4.04 -2.30 2.69; C24 -2.17 -3.13 1.85; H25 -2.30 -3.85 2.68; C26 -0.87 -2.30 2.08; H27 -0.13 -2.86 2.68; C28 -1.33 -0.98 2.76; H29 -1.42 -1.07 3.86; Ni(s) -0.02 0.15 -0.75; Al(s) -2.30 -0.02 0.09; Al(s) 2.21 0.01 0.19; Al(s) -0.20 -2.13 0.08; Al(s) -0.23 2.33 0.23; Al(s) -4.24 -2.07 0.04; Al(s) -2.20 -4.07 0.05"}}, "notes": ["Whatever has over nine atoms other than H is in a wider cell than the rest. Each energy is taken against its own cell's clean slab.", "No barrier was sought between the gas and its adsorbed state."], "doubts": ["Some of these results are doubtful; see the notes after them."], "notes_on_the_results": {"doubts": ["Al(N(CH3)2)2(Cp)* has a ring that lies on the slab, and holds its Al by only one carbon, so it's well on the way to splitting.", "Al(N(CH3)2)(Cp)* has a ring that lies on the slab, and holds its Al by only one carbon, so it's well on the way to splitting."]}, "run_times": ["a search for a fragment's poses with the learned potential PET-MAD (155 atoms): 2,073 s on 16 vCPUs (AMD EPYC).", "a search for a step's saddles with the learned potential PET-MAD (155 atoms): 2,142 s on 16 vCPUs (Intel Xeon).", "rev-vdW-DF2 search for a saddle and its ends in our DFT code, with the learned potential PET-MAD choosing the steps (155 atoms): 1,642 s on 16 vCPUs (Intel Xeon).", "rev-vdW-DF2 relaxation of a slab in our DFT code (126 atoms): 69 s on 16 vCPUs (Intel Xeon).", "rev-vdW-DF2 single point on a slab in our DFT code, with a search for lower electronic states, 3 runs (126 to 155 atoms): 39 to 646 s each on 16 vCPUs (AMD EPYC).", "r²SCAN+rVV10 single point on a slab in our DFT code, with a search for lower electronic states, 2 runs (126 to 155 atoms): 194 to 449 s each on 16 vCPUs (AMD EPYC, Intel Xeon).", "optB88-vdW single point on a slab in our DFT code, with a search for lower electronic states, 2 runs (126 to 155 atoms): 52 to 147 s each on 16 vCPUs (AMD EPYC, Intel Xeon).", "RPBE single point on a slab in our DFT code, with a search for lower electronic states, 2 runs (126 to 155 atoms): 71 to 132 s each on 16 vCPUs (Intel Xeon).", "searches for saddles and their ends with a learned potential, and not DFT (155 atoms): 34 s on one shared H100.", "rev-vdW-DF2 force constants of an adsorbate by finite differences in our DFT code, 5 runs (155 atoms): 941 to 2,511 s each on 16 vCPUs (AMD EPYC, Intel Xeon)."]}